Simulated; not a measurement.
{"formula": "TlCr3O8", "space_group": "C2/m", "property": "magnetocrystalline anisotropy and orbital moments", "method": {"name": "r²SCAN with spin–orbit coupling, in the projected form, by second variation", "program": "dft", "known_error": "On insulators with first-row d³ or high-spin d⁵ ions in our tests, it missed the measured anisotropy by up to 0.35 meV per magnetic atom. On eight of those in the DFT code, second variation missed by up to 0.13 meV, which was half of that crystal's measured value, and gave the wrong sign for one with a tiny anisotropy. r²SCAN has no unique form for spins that can tilt. On 60 random magnets with small cells, in the DFT code but with older PAW data and coarser k-meshes, the spin–orbit part in its multicollinear form, which we trust less, differed from the projected form's by a median of 21%, and had the other sign for 6. In the projected form, second variation came within 10% of self-consistent runs for 56 of the 58 of those that had both."}, "notes": ["These values belong to the calculated collinear order, which may well not be the real one, and another order would have others.", "In the calculated order, spins are opposed in half of the Cr1–Cr1 pairs at 5.10 Å and in all at 5.46 Å. An element's sites are numbered as they come in the structure. The real crystal's pattern can be another.", "With so heavy an element, second variation can be a third off a self-consistent result.", "The anisotropy is for 0 K, and includes the dipolar energy. We haven't tested the orbital moments against measurements.", "The remaining notes are on the crystal's structure and ground state.", "In our tests on oxides, the gap in r²SCAN with a U missed measured ones by 0.5 eV on average, and was about as often too wide as too narrow.", "r²SCAN+U can choose the wrong magnetic order, or give one to a crystal that really has none."], "caution": "Some of these results are doubtful; see the notes after them.", "structure": {"cell": {"a": 8.621, "b": 5.455, "c": 7.803, "beta": 95.6}, "sites": [["Tl", "2a", 0, 0, 0], ["Cr", "2c", 0, 0, 0.5], ["Cr", "4i", 0.3749, 0, 0.7005], ["O", "4i", 0.2243, 0, 0.5558], ["O", "4i", 0.3235, 0, 0.892], ["O", "8j", 0.0182, 0.249, 0.3228]], "relaxed_in": "r²SCAN+U (U = 1 eV on Cr)", "starting_structure": "a calculated one from the Materials Project"}, "values": {"anisotropy_constant_MJ_per_m3": 0.041, "anisotropy_energy_meV_per_magnetic_atom": 0.047, "easy_axis": "[−0.61 0.17 1]", "hard_axis": "[0.11 1 0.01]", "direction_is_clear_of_the_known_error": false, "orbital_moments_μB": {"spins along [−0.61 0.17 1]": {"Cr1": -0.029}, "spins along [1 −0.27 0.82]": {"Cr1": -0.028}}}, "ground_state": {"method": "r²SCAN+U", "program": "dft", "energy_above_hull_meV_per_atom": 0, "magnetic_order": "antiferromagnetic"}, "notes_on_the_results": {"notes": ["Spin–orbit coupling is added to the collinear state by second variation. In r²SCAN the spin moments within atomic spheres are Cr1 ±2.25, Cr2 ±0.05 μB. This calculation leaves out the U, so its moments and gap differ from the ground state's. Without spin–orbit coupling, and on a rough k-mesh, the gap is about 1.6 eV.", "The easiest direction comes out as [−0.61 0.17 1]. Spins along [1 −0.27 0.82] cost 0.047 meV per magnetic atom more, and along [0.11 1 0.01], the hardest, 0.090. The barrier between the first two is K = 0.041 MJ/m³. K is less than semilocal functionals usually miss by in an insulator, so which direction is easier isn't settled. The order has less symmetry than the crystal, and this is for the domain whose spins are reversed by the shortest step along [110] and kept by that along [1 −1 0].", "In meV per magnetic atom, the energy along [1 −0.27 0.82] less that along [−0.61 0.17 1] is made of +0.048 from spin–orbit coupling in second variation and −0.001 from the dipolar fields between the atoms (without a sample's shape). Half the change in each element's spin–orbit energy is Tl +0.000, Cr +0.050, O −0.001. That splits what two elements cause together equally between them, and would add up to the first part if second order were exact.", "Orbital moments are means over a site's atoms, projected on orthogonalised (Löwdin) atomic orbitals, in second variation, and positive where parallel to the atom's spin.", "The dipolar part is summed over the spin density of the run without spin–orbit coupling. It leaves out each atom's field on itself, taking an atom to be all the points that lie nearest to it. With touching spheres as the atoms, it would be +0.000 meV per magnetic atom, in place of −0.001.", "In its projected form, r²SCAN sees the spin density only along the direction that is being tested, so a tilt of the spins away from that direction has no exchange field.", "The finest k-mesh has 240 points, with a smearing of 0.05 eV. The directions are compared by their free energies at that smearing. The PAW data and the cutoff, of 594 eV, are the defaults of the DFT code."]}, "run_times": {"this_property": ["r²SCAN single point (24 atoms, 30 k-points, spin-polarised): 36 s on 4 vCPUs (Intel Xeon).", "NumPy and SciPy, dipolar sum over the spin density: 32 s on 4 vCPUs (Intel Xeon).", "r²SCAN single point with force-theorem magnetic anisotropy, continued from the converged state, 2 runs (24 atoms, 30 k-points, spin-polarised): 4.3 min and 8.5 min (240-point k-mesh for the non-self-consistent bands) on 4 vCPUs (Intel Xeon).", "Together these used 56 vCPU-minutes."]}}